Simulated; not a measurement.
{"step": "SiCl* + H* → HCl* + Si*", "face": "Rh(100)", "about": "Part of a network of reactions for the thermal atomic layer deposition of Rh on itself. The slab was cut from the crystal at rev-vdW-DF2's lattice (a = 3.811 Å), and is 7.6 Å thick, with its lowest 60% of atoms held. In rev-vdW-DF2 its surface energy is 14% above that of the lowest face that was tried, (111). In rev-vdW-DF2's tests of this slab with Cl, CO and an adatom, a finer k-mesh than the energies' moved an energy of adsorption by up to 0.01 eV (0.6%), a wider cell (where the site was the same) by 0.007 eV (0.4%), and more held layers by 0.02 eV (1.1%), where the percentages are of those energies' mean size.", "method": "Plane-wave PAW DFT in our DFT code. rev-vdW-DF2 made the structures and vibrations, from starts that learned potentials proposed, and r²SCAN+rVV10, optB88-vdW and RPBE are single points on those structures. optB88-vdW is close kin to rev-vdW-DF2, so their agreement shows little, and RPBE has no dispersion, so it binds large fragments too weakly. A star marks what is adsorbed. Each fragment is alone in its cell on a clean face, where a film that grows is crowded and rough. Energies are electronic, with no zero-point energy unless they say so. The slab is Rh80, with its lowest 48 atoms held, in a cell of 1.16 nm² by 27.5 Å, with a dipole correction. Its k-mesh is 2×2 shifted for structures and 3×3 for energies, which are extrapolated from a Gaussian smearing of 0.2 eV. Each energy had a search for lower electronic states. rev-vdW-DF2's also tested for a magnet, and the other methods have spin only where it found one. Wavenumbers are with the slab held still, so by the reduced mass the stretch of a bond to one of its atoms is too low, by up to about half where that atom is much the lighter. Reactants and products are each at their lowest found, and apart, from runs that aren't among those timed here. Atoms count as bonded within 1.22 times the sum of their covalent radii plus 0.1 Å, and hollows of different stacking aren't told apart.", "search": "The learned potential PET-MAD began 36 scans and 80 guesses with the bonds half made, and refined the lowest. DFT tried 1 of the lowest paths, and a lower one may exist. Moves between sites and conformers are taken to be faster than the step. One calculator jumped between all these structures, which is the likely cause of any warning on its trajectory's energy.", "known_errors": ["Against 15 barriers of small molecules on Ru, Rh, Ir and NiAl, derived from measurements (three are those of functionals that match molecular beams, one of them RPBE), the mean absolute error was 0.41 eV (46% of the mean size) in rev-vdW-DF2, 0.50 (55%) in r²SCAN+rVV10, 0.35 (39%) in optB88-vdW and 0.16 (18%) in RPBE. On average rev-vdW-DF2 put the 7 from the gas 0.56 eV (77%) too low, the 5 splittings on the surface 0.29 eV (31%) too low and the 3 recombinations 0.28 eV (22%) too high. In rev-vdW-DF2, 29 differences between them of over 0.2 eV (0.87 on average) were 58% off, and 86% had the right sign. So rev-vdW-DF2 missed our pass mark (0.2 eV and 25%, with differences under 50% off and 85% right in sign). RPBE met it. Trends between faces are barely tested. No measured case had a halogen, a precursor or a large ligand, or was on Mo or a silicide.", "A random 162 steps were searched again on PET-MAD alone, about three times as hard and from another seed. In rev-vdW-DF2 its top was over 0.1 eV lower (about 14% of a typical barrier) in 24, and that much higher in 11. Only 10 of the lower ones were converged saddles that lead to the products, and those were at most 0.5 eV lower.", "As a test of the program alone, VASP made r²SCAN+rVV10 single points on the same structures for 1099 steps of smaller fragments without spin. Its barriers differed from our DFT code's by a mean 0.004 eV (0.6% of their mean size), and by at most 0.03."], "outcome": "On the lowest proposed path DFT couldn't converge this step's saddle, so the barrier is only an estimate, which may be too high or too low. The top is no stationary point: DFT relaxed it with its reacting coordinates held where PET-MAD's path was highest, and with springs on any other bond within the adsorbate that was about to part. ", "in_rev-vdW-DF2": {"apart": {"SiCl*": "Si to 4 Rh", "H*": "H to 2 Rh", "Si*": "Si to 4 Rh"}, "at_the_top": {"bonds_to_the_slab_Å": {"Si1–Rh(s)": [2.33, 2.33, 2.33, 2.34]}, "own_bonds_Å": {"Cl2–H3": 1.28}, "bader_charge_e": 0.77, "bader_charges_e": {"Si1": 0.78, "Cl2": -0.27, "H3": 0.27}, "work_function_eV": {"clean": 5.37, "with_it": 4.98}, "d_band_centre_of_the_bonded_atoms_when_clean_eV": -1.69, "largest_move_of_a_slab_atom_Å": 0.1, "wavenumbers_cm-1": "226i 221i 9i 4 9 278 284 284 2921", "structure_Å": "Si1 0.00 0.00 1.31; Cl2 0.30 0.36 5.79; H3 0.31 0.22 7.06; Rh(s) 1.40 -1.39 0.07; Rh(s) 1.40 1.40 0.07; Rh(s) -1.39 -1.39 0.07; Rh(s) -1.39 1.40 0.07"}}, "notes": ["HCl* has no energy, as it relaxed to Cl* + H*."], "run_times": ["a search for a fragment's poses with the learned potential PET-MAD (82 atoms): 165 s on 16 vCPUs (AMD EPYC).", "a search for a step's saddles with the learned potential PET-MAD (83 atoms): 3,802 s on 16 vCPUs (AMD EPYC).", "rev-vdW-DF2 search for a saddle and its ends in our DFT code, with the learned potential PET-MAD choosing the steps (83 atoms): 716 s on 16 vCPUs (AMD EPYC).", "rev-vdW-DF2 relaxation of a slab in our DFT code (80 atoms): 67 s on 16 vCPUs (Intel Xeon).", "rev-vdW-DF2 single point on a slab in our DFT code, with a search for lower electronic states, 3 runs (80 to 83 atoms): 27 to 740 s each on 16 vCPUs (AMD EPYC, Intel Xeon).", "r²SCAN+rVV10 single point on a slab in our DFT code, with a search for lower electronic states, 2 runs (80 to 83 atoms): 194 to 218 s each on 16 vCPUs (AMD EPYC).", "optB88-vdW single point on a slab in our DFT code, with a search for lower electronic states, 2 runs (80 to 83 atoms): 53 to 67 s each on 16 vCPUs (AMD EPYC).", "RPBE single point on a slab in our DFT code, with a search for lower electronic states, 2 runs (80 to 83 atoms): 59 to 69 s each on 16 vCPUs (AMD EPYC).", "rev-vdW-DF2 force constants of an adsorbate by finite differences in our DFT code (83 atoms): 395 s on 16 vCPUs (AMD EPYC)."]}